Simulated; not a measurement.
{"formula": "SrCaPdO3", "space_group": "Imm2", "property": "band gap under pressure", "method": {"name": "r²SCAN, from cells of slightly less and more volume with the shape and atoms relaxed, at 0 K", "program": "dft", "known_error": "In our tests of r²SCAN on nine mostly stiff crystals without moments, the gap's dE/d ln V was on average 1.0 eV from the measured one and its dE/dP 7 meV per GPa, though a soft crystal's error per GPa can be many times that."}, "caution": "Some of these results are doubtful; see the notes after them.", "structure": {"cell": {"a": 3.411, "b": 3.954, "c": 12.533}, "sites": [["Sr", "2a", 0, 0, 0], ["Ca", "2a", 0, 0, 0.2967], ["Pd", "2a", 0, 0, 0.6473], ["O", "2a", 0, 0, 0.4823], ["O", "2a", 0, 0, 0.8085], ["O", "2b", 0, 0.5, 0.6619]], "relaxed_in": "r²SCAN", "starting_structure": "a calculated one, made by putting other elements into a structure from the Materials Project or the Crystallography Open Database and relaxing it with the learned potential PET-OMat"}, "values": {"gap_slope_with_pressure_meV_per_GPa": 3.9, "gap_slope_with_log_volume_eV": -0.43, "least_direct_gap_slope_with_log_volume_eV": -1.5, "hydrostatic_bulk_modulus_GPa": 110}, "ground_state": {"method": "r²SCAN", "program": "dft", "energy_above_hull_meV_per_atom": 38, "band_gap_eV": 0.69, "magnetic_order": "none"}, "notes_on_the_results": {"notes": ["With 2% less and more volume (steps of 0.02 in ln V), and the shape and atoms relaxed, the pressure changes by +2.29 and −2.10 GPa, which is a bulk modulus of 110 GPa. Each 1% of volume changes a by 0.56%, b by 0.22% and c by 0.22%.", "The r²SCAN gap changes by +9 meV when squeezed and by −9 meV when stretched, so dE/d ln V is −0.43 eV and dE/dP is 3.9 meV per GPa.", "The least direct gap changes by +30 meV when squeezed and by −30 meV when stretched, so its dE/d ln V is −1.50 eV and its dE/dP is 13.7 meV per GPa.", "Its elastic constants didn't settle whether the structure is mechanically stable, and these results are for it with its symmetry kept.", "A slope of under 1 eV in the volume is within the method's error, so even its sign is unsure.", "The remaining notes are on the crystal's structure and ground state.", "In our tests on compounds of Rh, Ir, Pd, Pt or Au with oxygen or a halogen, so narrow a gap in r²SCAN was typically 45 to 65% narrower than HSE06's, which may itself be too wide."]}, "run_times": {"this_property": ["r²SCAN relaxation in a fixed cell, 6 runs (6 atoms, 480 k-points): from 11 s (2 steps) to 25 s (4 steps) on 4 vCPUs (AMD EPYC), summing to 2.1 min.", "r²SCAN single point with band energies, 3 runs (6 atoms, bands at 63 k-points): from 11 s (243 k-points) to 13 s (288 k-points) on 4 vCPUs (AMD EPYC), summing to 36 s.", "Together these used 11 vCPU-minutes."]}}